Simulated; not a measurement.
{"formula": "CaLaMg2Sn2", "space_group": "P-3m1", "property": "orbital make-up of the electronic states", "method": {"name": "r²SCAN, with Löwdin's projections of the states", "program": "our DFT code", "known_error": "In our tests on 61 crystals, our DFT code and VASP agreed within 0.05 eV on a centre and 1 point on a share nine times in ten, but another choice of orbitals often changes a share by 10 to 60% of itself, and typically moves a centre by 0.1 eV, or by 0.3 for an early metal's d and 0.7 for a metal's p."}, "notes": ["Our DFT code projects the states on free atoms' orbitals, made orthogonal by Löwdin's method, and our own script averages over energy, so counts and shares are approximate.", "A shell's centre is the mean energy of the middle 80% of its filled states, over all its element's atoms, and its marks are the means around their 10% and 90% points. Its count includes its share of the bonds, so a formally empty shell has one too.", "Energies are from the Fermi level, and states are counted down to −12 eV, or −17 for La 5d, Sn 5s and Sn 5p. A shell may have gaps between its marks, so its centre is a mean and needn't be a level. Weight in a distant band can pull a mark far out, and the centre too.", "Densities of states are of both spins, and are converged to about 5%, except beside narrow peaks and in dips. Those at the Fermi level are averaged over about 0.1 eV, so beside a steep edge they take in its tail.", "The rest of the states lies in shells that aren't named, such as most elements' outer s, or in no orbital, as between the atoms. Most metals' empty p shells aren't projected on, so their neighbours' counts and shares take in part of that weight.", "The empty d shell of Ca is projected on for the shares, and not for the counts.", "The d shells of Ca and La are wide enough to take in part of the neighbours' states, so their weight in the filled states and at the Fermi level can be too high.", "The f shell of La is empty in the free atom, so its count is mixed in from other states, and its weight in the filled states and at the Fermi level depends much on the projection.", "These states are calculated without spin–orbit coupling, which would split Sn 5p."], "values": {"filled_shells": {"La 5d": {"electrons_per_atom": 2.4, "centre_eV": -1.95, "lower_mark_eV": -5.8, "upper_mark_eV": -0.2}, "La 4f": {"electrons_per_atom": 0.1, "centre_eV": -1.58, "lower_mark_eV": -4.0, "upper_mark_eV": -0.2}, "Sn 5s": {"electrons_per_atom": 1.6, "centre_eV": -7.8, "lower_mark_eV": -8.4, "upper_mark_eV": -5.6}, "Sn 5p": {"electrons_per_atom": 3.9, "centre_eV": -2.37, "lower_mark_eV": -4.1, "upper_mark_eV": -1.2}}, "states_at_the_fermi_level_per_eV_per_atom": 0.35, "mean_states_per_eV_per_atom_in_ranges_from_the_fermi_level": {"−1.5 to 0 eV": 0.34, "−0.3 to 0 eV": 0.32, "0 to 0.3 eV": 0.39, "0 to 1.5 eV": 0.84}, "shares_at_the_fermi_level_percent": {"La 5d": 50, "Ca 3d": 17, "Sn 5p": 12, "La 4f": 3, "Sn 5s": 1, "the rest": 16}, "states_at_the_fermi_level_per_eV_per_atom_of_its_element": {"Ca 3d": 0.36, "La 5d": 1.03, "La 4f": 0.071, "Sn 5s": 0.012, "Sn 5p": 0.12}}, "structure": {"cell": {"a": 4.952, "c": 7.632}, "sites": [["Ca", "1a", 0, 0, 0], ["La", "1b", 0, 0, 0.5], ["Mg", "2d", "1/3", "2/3", 0.2103], ["Sn", "2d", "1/3", "2/3", 0.7594]], "relaxed_in": "r²SCAN", "starting_structure": "a calculated one from the Alexandria database"}, "ground_state": {"method": "r²SCAN", "program": "our DFT code", "energy_above_hull_meV_per_atom": 43, "magnetic_order": "none"}, "notes_on_the_results": {"notes": ["Within 1.5 eV of the Fermi level the density of states, per eV and atom and averaged over about 0.1 eV, is highest (2.87) at the upper end of that range. Within 1.5 eV of the Fermi level it is lowest (0.20) at −0.65 eV."]}, "run_times": {"this_property": ["Our DFT code, r²SCAN single point with density of states, 2 runs (6 atoms, 320 k-points, 2,025-point k-mesh for the density of states): 11 s each on 16 vCPUs (AMD EPYC).", "Of these, the runs added for the analysis of the shells (methods run: r²SCAN) used 2.9 vCPU-minutes.", "Of these, the runs added for the analysis of the Fermi level (methods run: r²SCAN) used 2.9 vCPU-minutes.", "A calculation may also rest on runs that weren't added for it."]}}